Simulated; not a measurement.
{"formula": "NiPt4Au", "space_group": "P4/mmm", "property": "relaxed structure and formation energy", "method": {"name": "r²SCAN", "program": "dft", "known_error": "On magnetic metals in our tests, it missed measured formation enthalpies by 0.08 eV per atom and volumes by 2% on average. Its competing phases and elements may have used any of our builds. Put on one zero, their energies agreed within 0.13 meV per atom in nine of ten, but about one magnetic run in fifty ended in another state."}, "notes": ["A learned potential took the relaxation's first steps, and DFT finished it. No distortion of lower symmetry was looked for, except any that an order of spins or orbitals brings, so the crystal may be unstable against one.", "The values with spin–orbit coupling rest on a further run, with no atom moved and the spins started along c. All the others leave it out.", "The hull is built from a list of measured and predicted phases of these elements, in the same method. Most of those were relaxed by a learned potential and then loosely by DFT, which in a few left the potential's cell as it was.", "In our tests the cohesive energies of 22 transition metals missed by 0.4 eV per atom on average, and a compound carries its elements' errors in proportion.", "The states at the Fermi level are averaged over about 0.1 eV.", "A label such as Pt1 counts that element's sites, in the structure's order.", "The formation energy is relative to ferromagnetic fcc Ni, fcc Pt and fcc Au.", "Our list of phases has no other structure of this formula, so none was compared.", "r²SCAN can give a metal moments that are too large, or that the real one lacks, and can choose the wrong order."], "values": {"formation_energy_eV_per_atom": -0.039, "energy_above_hull_meV_per_atom": 31, "cohesive_energy_eV_per_atom": 5.17, "band_gap_eV": 0.0, "states_at_fermi_level_per_eV_per_atom": 0.65, "unenhanced_sommerfeld_coefficient_mJ_per_K2_per_mol_of_atoms": 1.54, "density_g_per_cm3": 19.21, "volume_Å3_per_atom": 14.93, "magnetic_order": "ferromagnetic", "kind_of_order_is_decided_in_this_method": true, "net_moment_μB_per_formula_unit": 1.99, "formation_energy_with_spin_orbit_eV_per_atom": -0.034, "band_gap_with_spin_orbit_eV": 0.0, "states_at_fermi_level_with_spin_orbit_per_eV_per_atom": 0.74, "dimensions_of_bonding": 3, "is_polar": false, "nearest_neighbours_Å": {"Ni–Pt": 2.6, "Au–Au": 2.77, "Pt–Pt": 2.77}, "neighbours": {"Ni": "8 Pt at 2.60 Å and 4 Ni at 2.77 Å [cuboctahedron]", "Pt1": "8 Pt (4 at 2.77 and 4 at 2.81 Å) and 4 Au at 2.89 Å [cuboctahedron]", "Pt2": "4 Ni at 2.60 Å and 8 Pt (4 at 2.77 and 4 at 2.81 Å) [cuboctahedron]", "Au": "4 Au at 2.77 Å and 8 Pt at 2.89 Å [cuboctahedron]"}, "lowest_mixture_of_other_formulas": [{"formula": "Ni2Pt7", "space_group": "P-31m", "share_of_atoms": 0.5, "formation_energy_eV_per_atom": -0.093, "structure_is_from": "Alexandria"}, {"formula": "NiPt5", "space_group": "Cmmm", "share_of_atoms": 0.333, "formation_energy_eV_per_atom": -0.07, "structure_is_from": "Alexandria"}, {"formula": "Au", "share_of_atoms": 0.167}], "energy_above_that_mixture_meV_per_atom": 31}, "structure": {"cell": {"a": 2.767, "c": 11.696}, "sites": [["Ni", "1a", 0, 0, 0], ["Pt", "2g", 0, 0, 0.3186], ["Pt", "2h", 0.5, 0.5, 0.146], ["Au", "1d", 0.5, 0.5, 0.5]], "relaxed_in": "r²SCAN", "before_relaxation": {"source": "a calculated one from the Alexandria database", "space_group": "P4/mmm", "cell": {"a": 2.786, "c": 11.854}, "sites": [["Ni", "1a", 0, 0, 0], ["Pt", "2g", 0, 0, 0.318], ["Pt", "2h", 0.5, 0.5, 0.1465], ["Au", "1d", 0.5, 0.5, 0.5]]}}, "run_times": {"relaxation_and_ground_state": ["The learned potential PET-OMat, first guess at the structure, which DFT may not use (6 atoms): 13 s on 4 vCPUs (Intel Xeon).", "r²SCAN single point, 14 runs: from 5 s (6 atoms, 324 k-points, light settings) to 23 s (12 atoms, 162 k-points, spin-polarised, light settings) on 4 vCPUs (AMD EPYC), summing to 3.4 min.", "r²SCAN single point, 4 runs (spin-polarised): from 23 s (12 atoms, 648 k-points) to 34 s (24 atoms, 128 k-points, light settings) on 16 vCPUs (AMD EPYC), summing to 1.9 min.", "r²SCAN relaxation (6 atoms, 392 k-points, spin-polarised, 5 steps): 28 s on 4 vCPUs (AMD EPYC).", "r²SCAN relaxation (12 atoms, 648 k-points, spin-polarised, 4 steps): 36 s on 16 vCPUs (AMD EPYC).", "r²SCAN single point with band energies (6 atoms, 1,296 k-points, bands at 241 k-points, spin-polarised): 17 s on 16 vCPUs (AMD EPYC).", "r²SCAN single point with density of states (6 atoms, 363 k-points, 2,904-point k-mesh for the density of states, spin-polarised): 11 s on 16 vCPUs (AMD EPYC).", "r²SCAN+SOC single point with density of states (6 atoms, 363 k-points, 2,904-point k-mesh for the density of states): 25 s on 16 vCPUs (AMD EPYC).", "Together these used 71 vCPU-minutes."]}}